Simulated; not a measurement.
{"formula": "RbSbS2", "space_group": "P-1", "property": "Seebeck coefficient against doping and temperature", "of": {"carriers": "electrons"}, "method": {"name": "Boltzmann equation at a constant relaxation time, on r²SCAN's bands with spin–orbit coupling and without rVV10", "program": "The DFT code and BoltzTraP2 26.3.1", "known_error": "In our only tests with gaps over 1 eV in r²SCAN, on three oxides and TiCoSb, whose gaps reach 2.2 eV, it fell short of all 14 measured coefficients, typically by a third. Our checks add no k-points between the lines that a note describes, so a value can occasionally be off by several times what they show, above all where many bands cross near an edge, as in a supercell."}, "notes": ["Each mass is that of one parabolic band with as many electrons and the same conductivity or Seebeck coefficient.", "The values without an axis are for grains of all orientations side by side. In so low a symmetry the axes are the conductivity's principal ones, which are found anew at each doping and temperature.", "While one sign of carrier conducts, the coefficient depends on how the relaxation time changes with energy, and not on its length. The second set of values has scattering in proportion to the density of states, which in doped crystals missed measurements by more, nearly always falling short, and sometimes had the wrong sign.", "The highest power factor is sought among the dopings of 10¹⁷ to 10²¹ per cm³ that give the coefficient the carriers' own sign, and leave the Fermi level within 0.5 eV of the gap.", "Doping only moves the Fermi level in the static crystal's bands, which is crude at 10²¹ per cm³. Phonon drag and polarons are left out, and whether the crystal can be so doped or so heated isn't calculated.", "The remaining notes are on the crystal's structure and ground state.", "A measured crystal that otherwise matches it is reported with a distortion to a lower symmetry, which the calculated one lacks.", "The gap in r²SCAN+rVV10 is typically 20 to 30% too narrow, by our tests."], "caution": "The crystal's structure or ground state is in some doubt; see the notes after the results.", "structure": {"cell": {"a": 6.449, "b": 6.466, "c": 12.098, "alpha": 101.12, "beta": 99.45, "gamma": 103.98}, "sites": [["Rb", "2i", 0.1703, 0.436, 0.3467], ["Rb", "2i", 0.2116, 0.8905, 0.078], ["Sb", "2i", 0.2848, 0.9875, 0.5871], ["Sb", "2i", 0.3054, 0.4164, 0.8462], ["S", "2i", 0.2614, 0.0236, 0.8179], ["S", "2i", 0.2918, 0.3752, 0.6239], ["S", "2i", 0.3053, 0.4224, 0.0921], ["S", "2i", 0.328, 0.983, 0.3666]], "relaxed_in": "r²SCAN+rVV10", "starting_structure": "a measured one from the Crystallography Open Database"}, "values": {"net_doping_per_cm3": [1e+18, 1e+19, 1e+20, 1e+21], "seebeck_coefficient_microvolt_per_K": {"300 K": [-616, -418, -224, -67], "600 K": [-693, -494, -298, -112], "900 K": [-730, -532, -334, -139]}, "seebeck_coefficient_with_scattering_by_density_of_states_microvolt_per_K": {"300 K": [-582, -384, -192, -49], "600 K": [-663, -465, -269, -100], "900 K": [-711, -513, -316, -134]}, "seebeck_coefficient_by_axis_microvolt_per_K": {"best conducting": {"300 K": [-611, -413, -217, -61], "600 K": [-684, -486, -289, -107], "900 K": [-723, -525, -327, -135]}, "second": {"300 K": [-670, -473, -286, -89], "600 K": [-741, -543, -344, -134], "900 K": [-763, -565, -366, -160]}, "third": {"300 K": [-656, -459, -274, -90], "600 K": [-732, -534, -335, -124], "900 K": [-751, -553, -353, -143]}}, "conductivity_over_relaxation_time_1e18_per_ohm_m_s": {"300 K": [0.032, 0.32, 3.1, 27], "600 K": [0.029, 0.29, 2.8, 26], "900 K": [0.026, 0.26, 2.6, 24]}, "conductivity_over_relaxation_time_by_axis_1e18_per_ohm_m_s": {"best conducting": {"300 K": [0.086, 0.85, 8.4, 64], "600 K": [0.072, 0.72, 7.1, 60], "900 K": [0.064, 0.64, 6.3, 56]}, "second": {"300 K": [0.0055, 0.055, 0.58, 10], "600 K": [0.0078, 0.078, 0.81, 9.6], "900 K": [0.0086, 0.087, 0.88, 9.3]}, "third": {"300 K": [0.0046, 0.046, 0.47, 7.5], "600 K": [0.006, 0.06, 0.61, 7.0], "900 K": [0.0063, 0.063, 0.64, 6.4]}}, "fermi_level_above_the_conduction_band_bottom_eV": {"300 K": [-0.12, -0.06, 0.0, 0.13], "600 K": [-0.3, -0.18, -0.06, 0.11], "900 K": [-0.49, -0.32, -0.13, 0.09]}, "conductivity_mass_in_electron_masses": {"300 K": [0.88, 0.88, 0.9, 1.0], "600 K": [0.98, 0.98, 0.99, 1.1], "900 K": [1.1, 1.1, 1.1, 1.2]}, "seebeck_mass_in_electron_masses": {"300 K": [2.6, 2.6, 2.5, 2.3], "600 K": [2.3, 2.3, 2.3, 2.1], "900 K": [2.1, 2.1, 2.1, 1.8]}, "highest_power_factor_over_relaxation_time_1e10_W_per_m_K2_s": {"300 K": 18, "600 K": 37, "900 K": 49}, "doping_at_that_power_factor_per_cm3": {"300 K": 3e+20, "600 K": 5e+20, "900 K": 6e+20}, "seebeck_coefficient_at_that_power_factor_microvolt_per_K": {"300 K": -152, "600 K": -168, "900 K": -177}, "gap_of_these_bands_eV": 2.16}, "ground_state": {"method": "r²SCAN+rVV10", "program": "dft", "energy_above_hull_meV_per_atom": 0, "magnetic_order": "none"}, "notes_on_the_results": {"notes": ["The bands have a gap of 2.16 eV, against a gap of 2.18 eV without spin–orbit coupling.", "Within 0.3 eV of their bottom, the conduction bands have minima at a point near k = (0.17, −0.48, 0.17) (2 valleys), at the zone-boundary point k = (0.5, 0, 0) (one valley, 0.07 eV higher), at the zone-boundary point k = (0.5, −0.5, 0) (one valley, 0.12 eV higher) and at the zone-boundary point k = (0.5, −0.5, 0.5) (one valley, 0.27 eV higher). Here k is in the reciprocal axes of the conventional cell. Valleys with a barrier of under 15 meV between them count as one. Where two bands cross, the interpolation can make the crossing look like a valley.", "The sums count the calculated bands' states within 1.2 eV of the band edges, with BoltzTraP2's limit on the Fermi function's argument (fd._FD_XMAX) set to 60. For the second set, our script finds the mean squared velocity at each energy in bins of 0.005 meV, on up to eight randomly shifted k-meshes.", "BoltzTraP2 interpolated the bands from 2,292 k-points that symmetry leaves distinct, and misses further points near the edges by about 1 meV. The crystal's lattice planes lie up to 11.6 Å apart, so each k-point near a band edge was put on a line of 16 across the zone, at right angles to those planes. As a check, the sums were repeated with lines of half as many, and with a Fourier series that is smoother from one line to the next, each time with other random shifts. That changes the given tables of Seebeck coefficients and conductivities by 1% or less, with a coefficient's size taken as at least 86 μV/K and at most 500.", "The remaining notes are on the crystal's structure and ground state.", "The crystal's relaxation began in space group P1 with 16 atoms in the primitive cell, and ended within 0.03 Å of the higher symmetry of space group P-1.", "Only estimates put some other structures of this formula higher, so one may still be lower. They rest partly on a stored DFT result in the DFT code's r²SCAN, shifted by a fit to the scale of the DFT code's r²SCAN+rVV10, and partly on a structure that a learned potential relaxed, and DFT didn't."]}, "run_times": {"this_property": ["r²SCAN single point (16 atoms, 24 k-points): 19 s on 4 vCPUs (AMD EPYC).", "r²SCAN single point (16 atoms, 100 k-points): 20 s on 16 vCPUs (AMD EPYC).", "r²SCAN single point with band energies, 3 runs (16 atoms, 24 k-points): from 9 s (bands at 15 k-points) to 21 s (bands at 109 k-points) on 16 vCPUs (AMD EPYC), summing to 49 s.", "r²SCAN+SOC single point with band energies, 5 runs (16 atoms, 24 k-points): from 73 s (bands at 51 k-points) to 4.7 min (bands at 151 k-points) on 16 vCPUs (Intel Xeon), summing to 16 min.", "r²SCAN+SOC single point with band energies, 7 runs (16 atoms, 24 k-points): from 4.2 min (bands at 247 k-points) to 14 min (bands at 246 k-points) on 16 vCPUs (Intel Xeon), summing to 63 min.", "BoltzTraP2, band interpolation and Boltzmann transport, 3 runs (16 atoms, 17 bands): from 18 s (1,148 irreducible k-points) to 51 s (2,292 irreducible k-points) on 4 vCPUs (AMD EPYC), summing to 1.8 min.", "BoltzTraP2, band interpolation and search for valleys (16 atoms, 17 bands, 575 irreducible k-points): 4 s on 4 vCPUs (AMD EPYC).", "Together these used 22 vCPU-hours."]}}